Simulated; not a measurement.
{"formula": "ScMn4Al8", "space_group": "I4/mmm", "property": "magnetocrystalline anisotropy and orbital moments", "method": {"name": "r²SCAN with spin–orbit coupling, in the projected form, by second variation, summed by tetrahedra, without the spins' canting", "program": "dft", "known_error": "On 20 ferromagnetic metals in our tests, given their measured structures and orders, it had the measured easy direction for 16 and the anisotropy constant within a factor of two for 10, but another order can reverse its sign. r²SCAN has no unique form for spins that can tilt. On 60 random magnets with small cells, in the DFT code but with smearing, older PAW data and coarser k-meshes, the spin–orbit part in its multicollinear form, which we trust less, differed from the projected form's by a median of 21%, and had the other sign for 6."}, "notes": ["The anisotropy is for 0 K, and includes the dipolar energy. We haven't tested the orbital moments against measurements.", "The remaining notes are on the crystal's structure and ground state.", "r²SCAN can give a metal moments that are too large, or that the real one lacks, and can choose the wrong order."], "caution": "The crystal's structure or ground state is in some doubt; see the notes after the results.", "values": {"anisotropy_constant_MJ_per_m3": -0.095, "anisotropy_energy_meV_per_magnetic_atom": -0.029, "easy_plane_at_right_angles_to": "c", "direction_is_clear_of_the_k_point_error": true, "orbital_moments_μB": {"spins along c": {"Mn": 0.02}, "spins along a": {"Mn": 0.015}}}, "structure": {"cell": {"a": 8.786, "c": 5.046}, "sites": [["Sc", "2a", 0, 0, 0], ["Mn", "8f", 0.25, 0.25, 0.25], ["Al", "8i", 0.3381, 0, 0], ["Al", "8j", 0.2813, 0.5, 0]], "relaxed_in": "r²SCAN", "starting_structure": "a measured one from the Crystallography Open Database"}, "ground_state": {"method": "r²SCAN", "program": "dft", "energy_above_hull_meV_per_atom": 17, "magnetic_order": "antiferromagnetic"}, "notes_on_the_results": {"notes": ["In the calculated order, spins are opposed in all of the Mn–Mn pairs at 2.52 Å. The real crystal's pattern can be another.", "Spin–orbit coupling is added to the collinear state by second variation. In r²SCAN the spin moments within atomic spheres are Mn ±2.61 μB.", "The spins lie in the plane at right angles to c. Along c they cost 0.0290 meV per magnetic atom more, so K = −0.095 MJ/m³, to within about 0.005 from the k-points and how they are summed.", "In meV per magnetic atom, the energy along a less that along c is made of +0.026 from spin–orbit coupling in second variation with smearing, +0.000 from removing the smearing and −0.055 from the dipolar fields between the atoms (without a sample's shape). Half the change in each element's spin–orbit energy is Sc +0.000, Mn +0.025, Al +0.000. That splits what two elements cause together equally between them, and would add up to the first part if second order were exact.", "Orbital moments are means over a site's atoms, projected on orthogonalised (Löwdin) atomic orbitals, in second variation, and positive where parallel to the atom's spin.", "The dipolar part is summed over the spin density of the run without spin–orbit coupling. It leaves out each atom's field on itself, taking an atom to be all the points that lie nearest to it. With touching spheres as the atoms, it would be −0.054 meV per magnetic atom, in place of −0.055.", "In its projected form, r²SCAN sees the spin density only along the direction that is being tested, so a tilt of the spins away from that direction has no exchange field. Symmetry lets the spins cant when they lie along some of these directions. The projected form leaves out the energy of that canting, which can exceed the whole anisotropy, and reverse its sign.", "The finest k-mesh has 864 points. The directions' energies are summed on it by tetrahedra, which have no smearing but converge more slowly with the k-mesh. The density, the spin and orbital moments and the elements' shares have a Gaussian smearing of 0.1 eV. The PAW data and the cutoff, of 528 eV, are the defaults of the DFT code.", "The remaining notes are on the crystal's structure and ground state.", "Against the structure on which the magnetic orders were first compared, the lowest one's relaxation strains the crystal by up to 2.7%."]}, "run_times": {"this_property": ["r²SCAN single point (26 atoms, 108 k-points, spin-polarised): 56 s on 4 vCPUs (Intel Xeon).", "NumPy and SciPy, dipolar sum over the spin density: 33 s on 4 vCPUs (Intel Xeon).", "r²SCAN single point with force-theorem magnetic anisotropy, continued from the converged state (26 atoms, 108 k-points, 864-point k-mesh for the non-self-consistent bands, spin-polarised): 8.4 min on 4 vCPUs (Intel Xeon).", "Together these used 40 vCPU-minutes."]}}